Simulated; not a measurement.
{"fragment": "O", "formula": "O", "covered_by": "Si*, 16 in the cell, or 15.3 a nm²", "face": "δ-Ni₂Si(100)", "about": "Part of a network of reactions for the thermal atomic layer deposition of Ni2Si on itself. The slab was cut from the crystal at rev-vdW-DF2's lattice (a = 5.016, b = 3.715, c = 7.040 Å), and is 6.9 Å thick, with its lowest 44% of atoms held and Ni outermost. In rev-vdW-DF2 it had the lowest surface energy, by only 1 to 3%, of 57 endings of 9 low-index faces that aren't polar, each in its smallest cell, at chemical potentials midway between those of the film's equilibria with its two neighbouring solids. In rev-vdW-DF2's tests of this slab with Cl, CO and an adatom, a finer k-mesh than the energies' moved an energy of adsorption by up to 0.007 eV (0.5%), a wider cell (where the site was the same) by 0.009 eV (0.7%), and more held layers by 0.07 eV (5.0%), where the percentages are of those energies' mean size. The film is taken to be this form of the crystal, though it may grow in another, or be amorphous.", "method": "Plane-wave PAW DFT in our DFT code. rev-vdW-DF2 made the structures and vibrations, from starts that learned potentials proposed, and r²SCAN+rVV10, optB88-vdW and RPBE are single points on those structures. optB88-vdW is close kin to rev-vdW-DF2, so their agreement shows little. RPBE has no dispersion, so it binds large fragments too weakly, to the slab and to each other. A star marks what is adsorbed. Energies are electronic, with no zero-point energy unless they say so. PET-MAD ran with D3 dispersion. The slab is Ni48Si24, with its lowest 32 atoms held, in a cell of 1.05 nm² by 22.5 Å, with a dipole correction. Its k-mesh is 2×2 shifted for structures and 3×3 for energies, which are extrapolated from a Gaussian smearing of 0.2 eV. Each energy had a search for lower electronic states. rev-vdW-DF2's also tested for a magnet, and the other methods have spin only where it found one. In a bond or a structure the slab's atoms are marked (s) and the layer's (l), and z is from the slab's highest atom under the layer alone. Atoms count as bonded within 1.22 times the sum of their covalent radii plus 0.1 Å, and hollows of different stacking aren't told apart. Wavenumbers are with the slab held still, so by the reduced mass the stretch of a bond to one of its atoms is too low, by up to about half where that atom is much the lighter. The layer is held still too, so the stretch of a heavy atom's bond to one of its light atoms can be several times too low. The layer serves as the surface. Its atoms stay near their places in the lowest arrangement found in which all touch the slab, and none of the slab's moves by over about 1.8 Å. Each energy is taken against that layer alone. Whatever the equation names is added to the whole layer. Whether such a layer would form, or last at a process's temperature, isn't tested here.", "the_layer_alone_in_rev-vdW-DF2": {"copies_by_their_bonds": {"Si to 3 Ni and 2 Si": 5, "Si to 1 Ni": 4, "Si to 2 Ni": 3, "Si to 2 Ni and 1 Si": 2, "Si to 3 Ni and 3 Si": 1, "Si to 3 Ni": 1}, "contacts_of_bonding_length_between_copies": {"Si–Si": 23}}, "known_errors": ["Against 9 binding energies of H, O and small molecules on Ru, Rh and Ir, derived from measurements, the mean absolute error was 0.33 eV (29% of the mean size) in rev-vdW-DF2, 0.49 (43%) in r²SCAN+rVV10, 0.33 (29%) in optB88-vdW and 0.29 (25%) in RPBE. In rev-vdW-DF2, all of them were too strong. RPBE's error is mostly that of NH₃ and two alkanes, which it binds too weakly or not at all. In rev-vdW-DF2, 7 differences between them of over 0.2 eV (0.61 on average) were 25% off, and 100% had the right sign. So rev-vdW-DF2 missed our pass mark (0.2 eV and 25%, with differences under 50% off and 85% right in sign). Trends between faces are barely tested. No measured case had a halogen, a precursor or a large ligand, or was on Mo or a compound.", "That check is of clean faces. Among spectators only two values were checked, water's binding among O on Ru and CO's barrier to burning among O on Rh (with 0.44 of a layer, against the measured 0.5), and the mean absolute error was 0.18 eV (20% of the mean size) in rev-vdW-DF2, 0.33 (37%) in r²SCAN+rVV10, 0.18 (21%) in optB88-vdW and 0.27 (30%) in RPBE. These are too few for a pass.", "A lower arrangement may exist. A fragment that is no step's reactant has seldom had such a start.", "Of 161 random states and tops on covered faces, a search twice as long from another seed found one lower by over 0.1 eV for 29 (18%), by 1.12 eV at most, and only a higher one for 25. It found one for 1 of the 2 that had none.", "In 14 random cases with no spin in the narrower cells, VASP's r²SCAN+rVV10 gave the saddles' heights over their two ends within 0.008 eV of this program's on average (1.0% of their mean size), and 0.04 eV at worst."], "search": "The learned potential PET-MAD relaxed 32 starts. Another learned potential relaxed the lowest again, with more starts. DFT relaxed 4 of the proposed structures. The given state is from one that was taken from the path of a step.", "reaction": "H2O(g) → O* + H2(g)", "its_energy_eV": {"covered": {"rev-vdW-DF2": -1.42, "r²SCAN+rVV10": -1.49, "optB88-vdW": -1.55, "RPBE": -1.06, "range": "0.49 eV, 36% of their mean size (0.13 eV without RPBE)", "signs": "agree"}, "clean": {"rev-vdW-DF2": -0.27, "r²SCAN+rVV10": -0.35, "optB88-vdW": -0.35, "RPBE": 0.05}}, "rise_from_the_clean_face_eV": {"rev-vdW-DF2": -1.15, "r²SCAN+rVV10": -1.14, "optB88-vdW": -1.2, "RPBE": -1.11, "range": "0.09 eV, 8% of their mean size (0.06 eV without RPBE)", "signs": "agree"}, "in_rev-vdW-DF2": {"bonded": "O to 2 Si", "bonded_on_the_clean_face": "O to 1 Ni and 1 Si", "bonds_to_the_slab_Å": {"O1–Si(l)": [1.69, 1.69]}, "bader_charge_e": -1.62, "work_function_eV": {"the_layer_alone": 4.84, "with_it": 4.89}, "wavenumbers_cm-1": "219 559 621", "structure_Å": "O1 0.00 0.00 2.20; Si(l) 0.21 0.94 0.81; Si(l) 0.32 -1.59 1.71"}, "run_times": ["a search for a fragment's layers with the learned potential PET-MAD (97 atoms): 3,870 s on 16 vCPUs (AMD EPYC).", "anneals by molecular dynamics, and relaxations with a learned potential, and not DFT (88 atoms): 92 s on one shared H100.", "relaxations with a learned potential, and not DFT, 2 runs (88 to 89 atoms): 1 to 6 s each on one shared H100.", "rev-vdW-DF2 relaxation of a slab in our DFT code, 9 runs (88 to 89 atoms): 37 to 112 s each on 16 vCPUs (AMD EPYC, Intel Xeon).", "rev-vdW-DF2 single point on a slab in our DFT code, with a search for lower electronic states, 3 runs (88 to 89 atoms): 33 to 304 s each on 16 vCPUs (AMD EPYC, Intel Xeon).", "a search for a fragment's poses with the learned potential PET-MAD (89 atoms): 160 s on 16 vCPUs (Intel Xeon).", "r²SCAN+rVV10 single point on a slab in our DFT code, with a search for lower electronic states, 2 runs (88 to 89 atoms): 183 to 206 s each on 16 vCPUs (AMD EPYC, Intel Xeon).", "optB88-vdW single point on a slab in our DFT code, with a search for lower electronic states, 2 runs (88 to 89 atoms): 50 to 71 s each on 16 vCPUs (AMD EPYC, Intel Xeon).", "RPBE single point on a slab in our DFT code, with a search for lower electronic states, 2 runs (88 to 89 atoms): 30 to 34 s each on 16 vCPUs (AMD EPYC).", "rev-vdW-DF2 force constants of an adsorbate by finite differences in our DFT code (89 atoms): 124 s on 16 vCPUs (Intel Xeon)."]}